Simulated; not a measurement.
{"what": "Modifying a surface, as before an etch: added Cl, on bare Ru(0001)", "coverage": "12 Cl atoms in the cell, which is 15.9 per nm², or 1 for each (1×1) cell of the unreconstructed face", "series": "The coverage changes, through 1, 3, 4, 6, 9 and 12 in the cell.", "method": "Plane-wave PAW DFT in our DFT code, with a smooth cutoff centred on 570 eV, a shifted 4×4 mesh, a dipole correction, and Gaussian smearing of 0.2 eV, extrapolated to zero. Slabs and gases were relaxed in r²SCAN+rVV10. RPBE and rev-vdW-DF2 are single points on the r²SCAN+rVV10 structures and lattice, and of those only rev-vdW-DF2 has dispersion. The cell keeps the untreated lattice, so a modified layer can be strained. Energies have no zero-point, thermal or spin–orbit terms, and none is a barrier. Each slab's energy had a search for lower electronic states, spin-polarised ones included. Each gas is the lowest of a few shapes, in each functional's own lowest spin, which needn't be the measured ground state.", "starting_surface": "Ru₆₀, over 75.6 Å². The slab was cut from the bulk crystal, with 5 atomic layers. The lowest 2 are held at the bulk's places.", "search": "Basin hopping with short anneals, on the learned potentials PET-MAD-XS and PET-MAD-S (1.6), which have no spin, tried 21,750 structures, with the added atoms on the surface, in its bonds and beneath it. From the lowest, 200 more were tried on another learned potential. The lowest structures at a lower coverage (repeated at other sites) and with other added elements were also tried here, first on a learned potential. The surface's own atoms could move, but none was added or lost. A structure didn't count if a molecule had come off, if two like added atoms had bonded, if one lay among the held atoms, or if it stood over 6 Å above the starting top. DFT calculated 19 of them and relaxed 9, with PET-MAD-S choosing the optimiser's steps. DFT ranked them without spin, apart from the few that had a search for lower states, and then tried 18 of the others again with spin. The lowest in this cell needn't be the real surface's form, nor one that it can reach.", "known_errors": "This kind's check against measurements passed for structures, and missed for energies and levels. In r²SCAN+rVV10, 25 bond lengths of adatoms on metals, Si and Ge were off by a mean 1.3% (0.03 Å), and the commonest site was right in all 30 layers, though for I on Ni(100) the lowest structure was a rebuilt one, and not the measured overlayer. It overbound H, O, Cl and I on metals by a mean 12% of the bond to the free atom (0.41 eV in 14 cases, against a mark of 8%), and by 28% in the four with a halogen. On those 14, rev-vdW-DF2 erred by 12% and RPBE by 5%. They take the lowest calculated coverage, which can be below the measured one. In r²SCAN+rVV10, eight changes of a work function, ionisation energy or electron affinity were off by a mean 38% (0.51 eV, against a mark of 25%), and 11 of 12 measured signs were right. The largest error was 87% (2.6 eV), for O on diamond, where the search found a rebuilt layer that the real surface needn't have. Against nine measured enthalpies of reactions among main-group gases, the bare electronic energies were off by a mean 2% (0.16 eV) in r²SCAN+rVV10, 8% in RPBE, 5% in rev-vdW-DF2 and 2% in HSE06. Against four of tungsten's fluorides, which also lack spin–orbit coupling, r²SCAN+rVV10 overbound by a mean 7% (0.9 eV). Removal energies haven't been checked against measurements, and aren't etch rates. They can jump by several eV between coverages, with how well the hole heals. Of about 1,600 whose remaining atoms another calculation also reached, a fifth were over 10% lower with the rest in its lowest known form. RPBE's removal energies can be far below the others'. In one test each on Si, TiN and HfO₂, relaxing the slabs in RPBE at its own volume raised them by 1, 5 and 19% (up to 0.65 eV), which closed under a fifth of that difference. A second search, twice as hard and from another seed, ended over 0.05 eV a cell above or below the first in 3 of 78 plain overlayers, and in 33 of 76 rebuilt layers. Those 33 differed by a median 3% of the mean reaction energy (0.04 eV), and four by over 10%. On the same structures and one k-point, VASP differed from our DFT code by a mean 0.7% in both 173 reaction energies (0.01 eV) and 100 removal energies (0.03 eV). Lower structures can still have been missed. A rebuilt layer's shift of levels depends on the structure that its search ended in, which all the methods share. In 76 such layers a second search moved it by a mean 22% (0.24 eV) in r²SCAN+rVV10, and by up to 2 eV, with a change of sign. It moved 78 plain overlayers' shifts by a mean 4%, and seven of those by 0.05 to 0.5 eV. We relaxed two coverages of N on this face again in r²SCAN+rVV10, on a slab with two more free layers. That raised their mean energies from N₂ by 7 and 18% (0.10 and 0.03 eV), and moved their changes of the work function by under 10%.", "lowest_structure_in_r²SCAN+rVV10": "Back bonds broken in the cell: 9. Added atoms that lie beneath a neighbour: 3. Atoms other than H, N, O, S and halogens that lie over 1.2 Å from the starting places that they best match: 1 Ru (up to 4.8 Å; 1 lifted by over 1.5 Å, and at most 3.7).", "reaction_energies_eV (negative is downhill)": [{"reaction": "1/2 Cl₂(g) → Cl(surface)", "mean_from_the_starting_surface": {"r²SCAN+rVV10": -1.6, "RPBE": -0.88, "rev-vdW-DF2": -1.4}, "methods_on_its_sign": "they agree", "mean_from_9_to_12_in_the_cell": {"r²SCAN+rVV10": -0.25, "RPBE": 0.05, "rev-vdW-DF2": -0.09}}, {"reaction": "Cl(g) → Cl(surface)", "mean_from_the_starting_surface": {"r²SCAN+rVV10": -2.91, "RPBE": -2.17, "rev-vdW-DF2": -2.82}, "methods_on_its_sign": "they agree"}, {"reaction": "HCl(g) → Cl(surface) + 1/2 H₂(g)", "mean_from_the_starting_surface": {"r²SCAN+rVV10": -0.64, "RPBE": 0.03, "rev-vdW-DF2": -0.54}, "methods_on_its_sign": "too near zero to tell"}], "taking_off_an_atom": {"about": "The energy to take one atom of the surface into the gas, alone or with ligands from within 5 Å. PET-MAD-S ranked up to 12 unlike atoms that have enough within that reach, mostly with only their own and the nearest others, and DFT relaxed what the easiest of those left behind. That had no further search, so each value is an upper bound on its reaction's energy in this cell. A lone atom was taken from a modified site. Bonds and moves are net changes, since a like atom can drop into the hole. Only these products were tried.", "from_this_surface": [{"leaves_as": "RuCl₃(g)", "its_unpaired_electrons_in_r²SCAN+rVV10": 3, "energy_eV": {"r²SCAN+rVV10": 1.31, "RPBE": 0.05, "rev-vdW-DF2": 1.44}, "methods_on_the_sign": "they agree", "bonds_cut": {"Ru–Cl": 3}, "its_ligands": "It had 3 of its 3 ligands already.", "atoms_tried": 10, "largest_move_of_the_rest_Å": 0.34}, {"leaves_as": "RuCl₄(g)", "its_unpaired_electrons_in_r²SCAN+rVV10": 4, "energy_eV": {"r²SCAN+rVV10": 1.65, "RPBE": -0.46, "rev-vdW-DF2": 1.44}, "methods_on_the_sign": "they disagree, though the two with dispersion agree", "bonds_cut": {"Ru–Cl": 3}, "its_ligands": "It had 4 of its 4 ligands already.", "atoms_tried": 10, "largest_move_of_the_rest_Å": 0.47, "with_the_rest_in_its_lowest_known_form": {"about": "Another calculation reached a lower structure of the remaining atoms, by taking RuCl off the surface with added Cl (9 in the cell). Getting there from this one may take several hops, which weren't calculated.", "energy_eV": {"r²SCAN+rVV10": 1.43, "RPBE": -0.68, "rev-vdW-DF2": 1.23}}}], "from_the_starting_surface": [{"leaves_as": "Ru(g)", "its_unpaired_electrons_in_r²SCAN+rVV10": 4, "energy_eV": {"r²SCAN+rVV10": 8.33, "RPBE": 7.4, "rev-vdW-DF2": 8.71}, "methods_on_the_sign": "they agree", "bonds_cut": {"Ru–Ru": 9}, "atoms_tried": 1, "largest_move_of_the_rest_Å": 0.05}]}, "the_modified_layer": {"about": "All in r²SCAN+rVV10, as means over each group. For the surface's own atoms, two numbers are the values before and after the modification. Bonds are judged by distance. A back bond joins two of the starting surface's atoms, other than H and terminal groups, and counts as broken once it's 25% longer or another atom has gone into it. ICOHP (more negative for a stronger covalent bond, and not a bond energy) and the bond order ICOBI come from our DFT code's own, still provisional projection, and compare only between bonds of the same elements. Bader's charges are left out where their basins are in doubt. Löwdin's depend on the projection, and show only trends.", "added_atoms": [{"atoms": "5 Cl, bonded to 1 Ru", "height_over_those_Å": 1.63, "Bader_charge_e": -0.37, "Löwdin_charge_e": -0.25, "Cl–Ru": {"length_Å": 2.258, "range_Å": [2.22, 2.3], "ICOHP_eV": -3.78, "ICOBI": 0.71}}, {"atoms": "3 Cl, bonded to 3 Ru", "height_over_those_Å": 1.88, "Bader_charge_e": -0.36, "Löwdin_charge_e": -0.12, "Cl–Ru": {"length_Å": 2.434, "range_Å": [2.41, 2.48], "ICOHP_eV": -1.94, "ICOBI": 0.27}}, {"atoms": "1 Cl, bonded to 2 Ru, with at least one of those over 0.6 Å above it", "height_over_those_Å": 0.55, "Bader_charge_e": -0.44, "Löwdin_charge_e": -0.24, "Cl–Ru": {"length_Å": 2.381, "ICOHP_eV": -2.59, "ICOBI": 0.38}}, {"atoms": "1 Cl, bonded to 3 Ru, with at least one of those over 0.6 Å above it", "height_over_those_Å": 0.58, "Bader_charge_e": -0.41, "Löwdin_charge_e": -0.13, "Cl–Ru": {"length_Å": 2.436, "range_Å": [2.4, 2.49], "ICOHP_eV": -2.1, "ICOBI": 0.29}}, {"atoms": "1 Cl, bonded to 4 Ru, with at least one of those over 0.6 Å above it", "height_over_those_Å": 1.2, "Bader_charge_e": -0.44, "Löwdin_charge_e": -0.22, "Cl–Ru": {"length_Å": 2.593, "range_Å": [2.46, 2.71], "ICOHP_eV": -1.38, "ICOBI": 0.19}}, {"atoms": "1 Cl, bonded to 2 Ru", "height_over_those_Å": 1.62, "Bader_charge_e": -0.37, "Löwdin_charge_e": -0.15, "Cl–Ru": {"length_Å": 2.329, "ICOHP_eV": -2.71, "ICOBI": 0.38}}], "lowest_and_highest_added_atom_over_the_starting_top_Å": [1.62, 4.99], "mean_distance_to_the_nearest_like_added_atom_Å": {"Cl": 3.08}, "the_surface's_atoms": [{"atoms": "3 Ru, bonded to 1 Cl of the added atoms", "rise_Å": 0.01, "Bader_charge_e": [-0.06, 0.23], "change_of_Löwdin_charge_e": 0.15, "back_bonds_an_atom": {"before": 9.0, "kept": 8.3, "broken": 0.7}, "kept_back_bonds": {"to": "Ru", "length_Å": [2.653, 2.656], "ICOHP_eV": [-1.58, -1.55], "ICOBI": [0.36, 0.344]}}, {"atoms": "8 Ru, bonded to 2 Cl of the added atoms", "rise_Å": -0.01, "Bader_charge_e": [-0.06, 0.29], "change_of_Löwdin_charge_e": 0.19, "back_bonds_an_atom": {"before": 9.0, "kept": 8.5, "broken": 0.5}, "kept_back_bonds": {"to": "Ru", "length_Å": [2.654, 2.65], "ICOHP_eV": [-1.58, -1.51], "ICOBI": [0.359, 0.337]}}, {"atoms": "1 lifted Ru, bonded to 6 Cl of the added atoms", "rise_Å": 3.7, "Bader_charge_e": [-0.06, 1.34], "change_of_Löwdin_charge_e": 0.83, "size_of_the_Hirshfeld_moment_μB": [0, 1.29], "back_bonds_an_atom": {"before": 9.0, "kept": 0.0, "broken": 9.0}}], "broken_back_bonds_in_the_cell": 9, "the_cell's_net_and_summed_absolute_moments_μB": {"after": [1.88, 2.0]}}, "levels_eV": {"work_function_before_and_after": {"r²SCAN+rVV10": [5.08, 6.67], "RPBE": [4.8, 6.43], "rev-vdW-DF2": [5.23, 6.68]}, "its_change": {"r²SCAN+rVV10": 1.6, "RPBE": 1.64, "rev-vdW-DF2": 1.45}}, "other_structures": {"others_that_r²SCAN+rVV10_relaxed_to_within_0.01_to_0.2_eV_a_cell": 6}, "structure": {"about": "Relaxed in r²SCAN+rVV10, in Cartesian Å, and without its 36 deepest atoms.", "cell": [[9.343, 0.0, 0.0], [-4.671, 8.091, 0.0], [0.0, 0.0, 28.0]], "added": ["Cl -0.07 1.66 15.44", "Cl 2.82 7.10 15.35", "Cl 5.86 1.78 15.21", "Cl -1.54 2.89 12.85", "Cl 3.14 0.03 12.76", "Cl 3.11 5.37 12.72", "Cl 9.28 0.04 12.56", "Cl 4.67 2.72 12.32", "Cl -3.10 5.47 12.31", "Cl 1.55 2.73 12.30", "Cl 1.58 8.08 12.28", "Cl 0.09 5.56 12.06"], "others": ["Ru 7.61 0.92 14.14", "Ru 7.84 0.01 10.48", "Ru 3.10 0.02 10.47", "Ru 5.46 1.39 10.46", "Ru -1.55 2.71 10.46", "Ru 3.12 2.70 10.45", "Ru 3.14 5.40 10.45", "Ru -1.57 5.40 10.44", "Ru 0.79 4.05 10.43", "Ru 5.47 4.08 10.41", "Ru 0.79 1.37 10.41", "Ru -3.88 6.73 10.40", "Ru 1.55 8.06 8.42", "Ru -0.75 6.75 8.41", "Ru 3.91 1.34 8.41", "Ru 1.55 5.42 8.41", "Ru -0.77 1.35 8.40", "Ru 6.23 2.70 8.40", "Ru -0.76 4.07 8.39", "Ru 3.88 6.76 8.39", "Ru 3.90 4.04 8.39", "Ru 1.56 0.01 8.38", "Ru 1.56 2.68 8.36", "Ru 6.22 5.41 8.35"]}, "run_times": ["r²SCAN+rVV10 relaxation of the starting surface in our DFT code, with other functionals' single points (60 atoms): 1,466 s on 16 vCPUs (AMD EPYC).", "r²SCAN+rVV10 relaxations of a gas in our DFT code, with other functionals' single points, 7 runs (1 to 5 atoms): 29 to 2,336 s each on 8 vCPUs (AMD EPYC).", "relaxations with the treatment undone, on the learned potential PET-MAD-S (1.6): 13 s on 32 vCPUs (Intel Xeon 6975P-C).", "r²SCAN+rVV10 relaxations of the surfaces that products leave behind, in our DFT code, with other functionals' single points, 2 runs (59 to 67 atoms): 719 to 2,490 s each on 32 vCPUs (AMD EPYC).", "basin hopping on the learned potentials PET-MAD-XS and PET-MAD-S (1.6), 2 runs (72 atoms): 1,093 to 1,582 s each on 16 vCPUs (AMD EPYC, Intel Xeon).", "random changes to structures, with no calculation: 7 s on 4 vCPUs (AMD EPYC).", "relaxations with a learned potential, and not DFT, 4 runs (72 atoms): 1 to 41 s each on one shared H100.", "r²SCAN+rVV10 relaxations of a coverage's candidates in our DFT code, with other functionals' single points, 2 runs (72 atoms): 3,581 to 9,087 s each on 32 vCPUs (AMD EPYC)."]}